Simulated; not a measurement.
{"formula": "Ba2Ir2Zn3Ga", "space_group": "Cm", "property": "Bader charges", "method": {"name": "r²SCAN, with Bader's analysis of the density", "program": "our DFT code", "known_error": "In our tests on over 100 crystals, our DFT code's and VASP's mean charges of an element differed by 0.01 e in the median, and by about 0.3 e at most, in perchlorates, where our DFT code's match a calculation with all the electrons."}, "notes": ["A Bader charge is not an oxidation state: in a salt it's usually smaller, and in an alloy it also counts how the atoms share the space.", "Our own script averages the atoms' charges, and gives any maximum of the density on a bond between two like atoms of a non-metal or metalloid to those atoms.", "Electrons between the atoms, as in an electride, count as an atom's unless the density has a maximum there.", "The values leave out spin–orbit coupling."], "structure": {"cell": {"a": 11.728, "b": 4.219, "c": 7.432, "beta": 90.18}, "sites": [["Ba", "2a", 0, 0, 0], ["Ba", "2a", 0.1002, 0, 0.5045], ["Ir", "2a", 0.2636, 0, 0.9961], ["Ir", "2a", 0.833, 0, 0.5079], ["Zn", "2a", 0.3592, 0, 0.3149], ["Zn", "2a", 0.3679, 0, 0.6889], ["Zn", "2a", 0.7434, 0, 0.1929], ["Ga", "2a", 0.7323, 0, 0.8137]], "relaxed_in": "r²SCAN", "starting_structure": "a calculated one from the Open Quantum Materials Database"}, "values": {"mean_charges_e": {"Ba": 1.2, "Ir": -1.38, "Zn": 0.08, "Ga": 0.12}, "mean_basin_volumes_Å3": {"Ba": 28.1, "Ir": 26.3, "Zn": 18.5, "Ga": 19.7}}, "ground_state": {"method": "r²SCAN", "program": "our DFT code", "energy_above_hull_meV_per_atom": 62, "magnetic_order": "none"}, "repeats": [{"of": "Bader's analysis", "report": ["The program critic2 divided VASP's r²SCAN density of our DFT code's structure among the atoms by Bader's method.", "Bader charges, in e, as each element's mean: Ba +1.20, Ir −1.38, Zn +0.08 and Ga +0.12."]}], "run_times": {"this_property": ["Our DFT code, r²SCAN single point with Bader charges (8 atoms, 540 k-points): 40 s on 16 vCPUs (Intel Xeon)."]}}